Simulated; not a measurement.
{"formula": "BaCaGe", "space_group": "P4/nmm", "property": "effective masses", "method": {"name": "r²SCAN without spin–orbit coupling or phonons, as the bare bands' conductivity masses, averaged over each edge's carriers at 300 K", "program": "The DFT code and BoltzTraP2 26.3.1", "known_error": "In our tests against HSE06 with spin–orbit coupling, r²SCAN's mean masses were 8% off for the electrons of 12 semiconductors and 13% off for the holes of nine, which were mostly too light."}, "notes": ["A carrier's mass is the harmonic mean over directions.", "The distance to the next band is the least at one k-point, among the states within 0.1 eV of the edge.", "Spin–orbit coupling splits a degenerate valence top, and can make the holes' density-of-states mass lighter."], "caution": "The crystal's structure or ground state is in some doubt; see the notes after the results.", "values": {"electron_mass_mₑ": 0.18, "electron_masses_by_direction_mₑ": {"in the ab plane": 0.13, "along c": 1.5}, "electron_density_of_states_mass_mₑ": 0.25, "effective_density_of_conduction_states_at_300_K_per_cm3": 3.1e+18, "conduction_bottom_at": "Γ", "distance_to_the_next_conduction_band_eV": 0.91, "hole_mass_mₑ": 0.99, "hole_masses_by_direction_mₑ": {"in the ab plane": 0.78, "along c": 2.1}, "hole_density_of_states_mass_mₑ": 1.7, "effective_density_of_valence_states_at_300_K_per_cm3": 5.6e+19, "valence_top_at": "Γ", "distance_to_the_next_valence_band_eV": 0.0}, "structure": {"origin_choice": 2, "cell": {"a": 5.08, "c": 7.917}, "sites": [["Ba", "2c", 0.25, 0.25, 0.3637], ["Ca", "2a", 0.75, 0.25, 0], ["Ge", "2c", 0.25, 0.25, 0.7824]], "relaxed_in": "r²SCAN", "starting_structure": "a calculated one from the Alexandria database"}, "ground_state": {"method": "r²SCAN", "program": "dft", "energy_above_hull_meV_per_atom": 0, "magnetic_order": "none"}, "notes_on_the_results": {"notes": ["Two bands meet at the valence top.", "The remaining notes are on the crystal's structure and ground state.", "In r²SCAN, a gap as narrow as this crystal's is often half the real one, or less."]}, "run_times": {"this_property": ["r²SCAN single point with band energies, 4 runs (6 atoms, 108 k-points): from 8 s (bands at 39 k-points) to 15 s (bands at 124 k-points) on 4 vCPUs (AMD EPYC), summing to 48 s.", "r²SCAN single point with band energies, 2 runs (6 atoms, 108 k-points, bands at 320 k-points): 8 to 10 s each on 16 vCPUs (AMD EPYC).", "BoltzTraP2, band interpolation and Boltzmann transport (6 atoms, 5 bands, 390 irreducible k-points): 12 s on 4 vCPUs (Intel Xeon).", "Together these used 8.8 vCPU-minutes."]}}